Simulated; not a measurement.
{"formula": "RbNaZn2Sb2", "space_group": "P-3m1", "property": "Bader charges", "method": {"name": "r²SCAN+rVV10, with Bader's analysis of the density", "program": "our DFT code", "known_error": "In our tests on over 100 crystals, our DFT code's and VASP's mean charges of an element differed by 0.01 e in the median, and by about 0.3 e at most, in perchlorates, where our DFT code's match a calculation with all the electrons."}, "notes": ["A Bader charge is not an oxidation state: in a salt it's usually smaller, and in an alloy it also counts how the atoms share the space.", "Our own script averages the atoms' charges, and gives any maximum of the density on a bond between two like atoms of a non-metal or metalloid to those atoms.", "The values leave out spin–orbit coupling.", "The remaining notes are on the crystal's structure and ground state.", "Without spin–orbit coupling, a narrow gap in r²SCAN+rVV10 of a compound of Sb, Te, Hg or Tl can be too wide as well as too narrow.", "With spin–orbit coupling a gap in r²SCAN+rVV10 is usually too narrow, so it needn't be nearer the real one than the gap without."], "values": {"mean_charges_e": {"Rb": 0.75, "Na": 0.84, "Zn": 0.17, "Sb": -0.96}, "mean_basin_volumes_Å3": {"Rb": 30.1, "Na": 10.0, "Zn": 21.9, "Sb": 44.2}}, "structure": {"cell": {"a": 4.496, "c": 9.842}, "sites": [["Rb", "1a", 0, 0, 0], ["Na", "1b", 0, 0, 0.5], ["Zn", "2d", "1/3", "2/3", 0.2972], ["Sb", "2d", "1/3", "2/3", 0.7224]], "relaxed_in": "r²SCAN+rVV10", "starting_structure": "a calculated one from the Alexandria database"}, "ground_state": {"method": "r²SCAN+rVV10", "program": "our DFT code", "energy_above_hull_meV_per_atom": 3, "magnetic_order": "none"}, "run_times": {"this_property": ["Our DFT code, r²SCAN+rVV10 single point with Bader charges (6 atoms, 243 k-points): 12 s on 4 vCPUs (AMD EPYC)."]}}